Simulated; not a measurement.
{"formula": "FePd5P", "space_group": "P4/mmm", "property": "altermagnetism and spin splitting", "method": {"name": "r²SCAN", "program": "dft", "known_error": "Its classing of a given order agreed with a second analysis for all 137 antiferromagnets in our tests, so it is as sure as the calculated order and structure."}, "notes": ["The remaining notes are on the crystal's structure and ground state.", "r²SCAN can give a metal moments that are too large, or that the real one lacks, and can choose the wrong order."], "values": {"is_altermagnet": false, "largest_spin_moment_within_a_sphere_μB": 3.64}, "structure": {"cell": {"a": 3.884, "c": 6.807}, "sites": [["Fe", "1a", 0, 0, 0], ["Pd", "1c", 0.5, 0.5, 0], ["Pd", "4i", 0, 0.5, 0.2902], ["P", "1d", 0.5, 0.5, 0.5]], "relaxed_in": "r²SCAN", "starting_structure": "a calculated one, made by putting other elements into a structure from the Materials Project or the Crystallography Open Database and relaxing it with the learned potential PET-OMat"}, "ground_state": {"method": "r²SCAN", "program": "dft", "energy_above_hull_meV_per_atom": 0, "magnetic_order": "antiferromagnetic"}, "notes_on_the_results": {"notes": ["In the calculated order, spins are parallel out to 5.49 Å, and opposed in all of the Fe–Fe pairs at 6.81 Å and in none at 7.77 Å. The real crystal's pattern can be another.", "It isn't an altermagnet, since a translation takes one spin's atoms to the other's, which makes the two spins' bands the same at every k-point. None of the orders that were searched is one."]}}